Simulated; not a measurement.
{"formula": "Zn3Sb4O6F6", "space_group": "I-43m", "property": "shifts of the vibrations at Γ with pressure", "method": {"name": "harmonic modes at Γ, from force constants by perturbation theory in r²SCAN, in cells with 2% less and more volume, with the shape and atoms relaxed", "program": "The DFT code, with our own scripts for the modes and their slopes", "known_error": "In our tests on 14 insulators without moments, half of 62 measured slopes, all under 10 cm⁻¹ per GPa, were met within 0.4, and nine in ten within 1.1."}, "notes": ["A Grüneisen parameter is −d ln ν/d ln V, and a slope is that times the frequency over the bulk modulus, both at zero pressure and 0 K.", "A line whose frequency is imaginary or zero is given no shift.", "In our tests, two codes' Grüneisen parameters differed by up to 0.15 for lines above 170 cm⁻¹, and mostly by up to 0.4 for those from 90 to 150, and none under 90 was compared. For a line near 90 cm⁻¹ that pressure softens fast, they were −5.9 and −4.4.", "Polar modes are taken at their transverse frequencies.", "A negative frequency is an imaginary one.", "The values leave out spin–orbit coupling.", "The remaining notes are on the crystal's structure and ground state.", "The gap in r²SCAN is typically 20 to 30% too narrow, by our tests."], "caution": "Some of these results are doubtful; see the notes after them.", "structure": {"cell": {"a": 8.167}, "sites": [["Zn", "6b", 0, 0.5, 0.5], ["Sb", "8c", 0.1608, 0.1608, 0.1608], ["O", "12e", 0.2498, 0, 0], ["F", "12d", 0.25, 0.5, 0]], "relaxed_in": "r²SCAN", "starting_structure": "a measured one from the Crystallography Open Database"}, "values": {"highest_mode_slope_cm-1_per_GPa": null, "highest_mode_gruneisen_parameter": null, "least_gruneisen_parameter_of_modes_from_50_cm-1": null, "modes": [{"frequency_cm-1": -40, "symmetry": "T1", "allowed_in": "neither Raman nor infrared", "gruneisen_parameter": null, "slope_cm-1_per_GPa": null, "kinetic_energy_and_motion": "F 57%, Sb 29%"}, {"frequency_cm-1": 94, "symmetry": "T2", "allowed_in": "Raman and infrared", "gruneisen_parameter": null, "slope_cm-1_per_GPa": null, "kinetic_energy_and_motion": "F 43%, Sb 30%, Zn 26%"}, {"frequency_cm-1": 100, "symmetry": "T1", "allowed_in": "neither Raman nor infrared", "gruneisen_parameter": null, "slope_cm-1_per_GPa": null, "kinetic_energy_and_motion": "Sb 55%, F 39%"}, {"frequency_cm-1": 131, "symmetry": "T1", "allowed_in": "neither Raman nor infrared", "gruneisen_parameter": null, "slope_cm-1_per_GPa": null, "kinetic_energy_and_motion": "F 89%"}, {"frequency_cm-1": 140, "symmetry": "T2", "allowed_in": "Raman and infrared", "gruneisen_parameter": null, "slope_cm-1_per_GPa": null, "kinetic_energy_and_motion": "F 50%, Zn 41%"}, {"frequency_cm-1": 147, "symmetry": "T2", "allowed_in": "Raman and infrared", "gruneisen_parameter": null, "slope_cm-1_per_GPa": null, "kinetic_energy_and_motion": "Sb 44%, Zn 42%"}, {"frequency_cm-1": 177, "symmetry": "T2", "allowed_in": "Raman and infrared", "gruneisen_parameter": null, "slope_cm-1_per_GPa": null, "kinetic_energy_and_motion": "F 86%"}, {"frequency_cm-1": 180, "symmetry": "E", "allowed_in": "Raman", "gruneisen_parameter": null, "slope_cm-1_per_GPa": null, "kinetic_energy_and_motion": "Sb 89%"}, {"frequency_cm-1": 197, "symmetry": "T1", "allowed_in": "neither Raman nor infrared", "gruneisen_parameter": null, "slope_cm-1_per_GPa": null, "kinetic_energy_and_motion": "O 69%, Zn 21%"}, {"frequency_cm-1": 239, "symmetry": "T2", "allowed_in": "Raman and infrared", "gruneisen_parameter": null, "slope_cm-1_per_GPa": null, "kinetic_energy_and_motion": "Zn 47%, O 27%, Sb 23%"}, {"frequency_cm-1": 242, "symmetry": "T1", "allowed_in": "neither Raman nor infrared", "gruneisen_parameter": null, "slope_cm-1_per_GPa": null, "kinetic_energy_and_motion": "Zn 69%, O 19%"}, {"frequency_cm-1": 250, "symmetry": "A1", "allowed_in": "Raman", "gruneisen_parameter": null, "slope_cm-1_per_GPa": null, "kinetic_energy_and_motion": "Sb 100%"}, {"frequency_cm-1": 289, "symmetry": "A2", "allowed_in": "neither Raman nor infrared", "gruneisen_parameter": null, "slope_cm-1_per_GPa": null, "kinetic_energy_and_motion": "F 100%; stretches Zn–F"}, {"frequency_cm-1": 297, "symmetry": "T2", "allowed_in": "Raman and infrared", "gruneisen_parameter": null, "slope_cm-1_per_GPa": null, "kinetic_energy_and_motion": "O 56%, Sb 30%"}, {"frequency_cm-1": 329, "symmetry": "E", "allowed_in": "Raman", "gruneisen_parameter": null, "slope_cm-1_per_GPa": null, "kinetic_energy_and_motion": "F 51%, O 41%; stretches Zn–F"}, {"frequency_cm-1": 399, "symmetry": "T2", "allowed_in": "Raman and infrared", "gruneisen_parameter": null, "slope_cm-1_per_GPa": null, "kinetic_energy_and_motion": "F 87%; stretches Zn–F"}, {"frequency_cm-1": 480, "symmetry": "T2", "allowed_in": "Raman and infrared", "gruneisen_parameter": null, "slope_cm-1_per_GPa": null, "kinetic_energy_and_motion": "O 93%"}, {"frequency_cm-1": 517, "symmetry": "E", "allowed_in": "Raman", "gruneisen_parameter": null, "slope_cm-1_per_GPa": null, "kinetic_energy_and_motion": "O 49%, F 48%; stretches Zn–F"}, {"frequency_cm-1": 550, "symmetry": "A1", "allowed_in": "Raman", "gruneisen_parameter": null, "slope_cm-1_per_GPa": null, "kinetic_energy_and_motion": "O 100%"}, {"frequency_cm-1": 582, "symmetry": "T1", "allowed_in": "neither Raman nor infrared", "gruneisen_parameter": null, "slope_cm-1_per_GPa": null, "kinetic_energy_and_motion": "O 95%; stretches Sb–O"}, {"frequency_cm-1": 719, "symmetry": "T2", "allowed_in": "Raman and infrared", "gruneisen_parameter": null, "slope_cm-1_per_GPa": null, "kinetic_energy_and_motion": "O 93%; stretches Sb–O"}], "bulk_modulus_GPa": 81}, "ground_state": {"method": "r²SCAN", "program": "dft", "energy_above_hull_meV_per_atom": 0, "magnetic_order": "none"}, "notes_on_the_results": {"notes": ["An imaginary frequency means that in r²SCAN the crystal would distort along that vibration. Moving the atoms along the vibration at 40i cm⁻¹ would lower the space group to I-4, R3 or Cm, or further, depending on how its components are combined.", "No shift counts as a value, since the structure is unstable as calculated.", "Its harmonic spectrum, by frozen waves, has a mode of 41i cm⁻¹ at H, so the crystal may distort at 0 K, and all of this is for the undistorted structure."]}, "run_times": {"this_property": ["r²SCAN relaxation in a fixed cell, 3 runs (19 atoms, 6×6×6 k-mesh): from 7 s (1 step) to 14 s (4 steps) on 16 vCPUs (AMD EPYC), summing to 34 s.", "r²SCAN DFPT Γ-point phonons with their ground state, 3 runs (19 atoms, 32 k-points): 18 to 25 s each on 16 vCPUs (AMD EPYC), summing to 64 s.", "Together these used 26 vCPU-minutes."]}}